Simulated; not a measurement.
{"formula": "Th2O(PO4)2", "space_group": "Cmce", "property": "electronic permittivity and Born charges", "method": {"name": "HSE06 perturbation theory, with the ions held, on the structure from r²SCAN", "program": "dft", "known_error": "In our tests of HSE06 on 19 crystals without moments, the electronic permittivity was typically 2% from the measured one, and at worst 35% too low."}, "notes": ["The indices and the reflectance, at normal incidence, hold well below the gap and above the vibrations, and the polarisability is by Clausius and Mossotti's relation. A single permittivity is a mean over directions, and the single index and the reflectance follow from the mean electronic permittivity. The principal indices are listed lowest first, and the birefringence is their spread.", "Tensors have x along a and y in the plane of a and b, and a Born tensor is that of the atom at its site's listed position, with a row for each direction of the field. An element's sites are numbered in the structure's order.", "The structure's stability wasn't tested in HSE06.", "The values leave out spin–orbit coupling.", "The remaining notes are on the crystal's structure and ground state.", "The gap in r²SCAN is typically 20 to 30% too narrow, by our tests."], "values": {"electronic_permittivity": 2.8, "refractive_index": 1.67, "principal_refractive_indices": [1.631, 1.678, 1.706], "birefringence": 0.075, "reflectance_below_the_gap": 0.063, "electronic_polarisability_Å3_per_formula_unit": 19.3, "electronic_permittivity_tensor": [[2.66, 0, 0], [0, 2.91, 0], [0, 0, 2.82]], "born_charges_e": [{"site": "Th", "mean": 5.45, "tensor": [[5.02, 0, 0], [0, 6.07, 0.28], [0, 0.29, 5.26]]}, {"site": "P", "mean": 4.08, "tensor": [[3.5, 0, 0], [0, 4.18, 0.02], [0, -0.11, 4.55]]}, {"site": "O1", "mean": -2.5, "tensor": [[-1.07, 0, 0], [0, -4.69, -1.77], [0, -1.78, -1.74]]}, {"site": "O2", "mean": -2.03, "tensor": [[-0.98, 0, 0], [0, -3.81, 0.6], [0, 0.59, -1.3]]}, {"site": "O3", "mean": -2.09, "tensor": [[-1.02, 0, 0], [0, -1.19, 0.63], [0, 0.71, -4.06]]}, {"site": "O4", "mean": -2.08, "tensor": [[-3.0, -0.4, -0.27], [-0.36, -1.45, -0.58], [-0.31, -0.49, -1.79]]}]}, "structure": {"cell": {"a": 7.219, "b": 9.266, "c": 12.915}, "sites": [["Th", "8f", 0, 0.2072, 0.0725], ["P", "8f", 0, 0.1104, 0.3595], ["O", "4a", 0, 0, 0], ["O", "8f", 0, 0.0519, 0.6236], ["O", "8f", 0, 0.1462, 0.2448], ["O", "16g", 0.167, 0.1822, 0.416]], "relaxed_in": "r²SCAN", "starting_structure": "a calculated one from the Materials Project"}, "ground_state": {"method": "r²SCAN", "program": "dft", "energy_above_hull_meV_per_atom": 9, "magnetic_order": "none"}, "run_times": {"this_property": ["HSE06 single point (26 atoms, 8 k-points): 18 s on 16 vCPUs (Intel Xeon).", "HSE06 DFPT permittivity and Born charges with their ground state (26 atoms, 8 k-points, further k-points of its own for the field's response): 1.9 min on 16 vCPUs (Intel Xeon).", "Together these used 35 vCPU-minutes."]}}